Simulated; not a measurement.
{"fragment": "Ru(C6H6)(tmm)", "formula": "RuC10H12", "covered_by": "NH*, 12 in the cell, or 7.5 a nm²", "abbreviations": {"tmm": "trimethylenemethane, C4H6", "C6H6": "benzene, C6H6"}, "face": "Ru(0001)", "about": "Part of a network of reactions for the thermal atomic layer deposition of Ru on itself. The slab was cut from the crystal at rev-vdW-DF2's lattice (a = 2.711, c = 4.276 Å), and is 6.4 Å thick, with its lowest 50% of atoms held. In rev-vdW-DF2's tests of this slab with Cl, CO and an adatom, a finer k-mesh than the energies' moved an energy of adsorption by up to 0.01 eV (0.5%), a wider cell (where the site was the same) by 0.01 eV (0.6%), and more held layers by 0.07 eV (3.3%), where the percentages are of those energies' mean size.", "method": "Plane-wave PAW DFT in our DFT code. rev-vdW-DF2 made the structures and vibrations, from starts that learned potentials proposed, and r²SCAN+rVV10, optB88-vdW and RPBE are single points on those structures. optB88-vdW is close kin to rev-vdW-DF2, so their agreement shows little. RPBE has no dispersion, so it binds large fragments too weakly, to the slab and to each other. A star marks what is adsorbed. Energies are electronic, with no zero-point energy unless they say so. PET-MAD ran with D3 dispersion. The slab is Ru100, with its lowest 50 atoms held, in a cell of 1.59 nm² by 27.5 Å, with a dipole correction. Its k-mesh is 2×2 shifted for structures and 3×3 shifted for energies, which are extrapolated from a Gaussian smearing of 0.2 eV. Each energy had a search for lower electronic states. rev-vdW-DF2's also tested for a magnet, and the other methods have spin only where it found one. In a bond or a structure the slab's atoms are marked (s) and the layer's (l), and z is from the slab's highest atom under the layer alone. Atoms count as bonded within 1.22 times the sum of their covalent radii plus 0.1 Å, and hollows of different stacking aren't told apart. Wavenumbers are with the slab held still, so by the reduced mass the stretch of a bond to one of its atoms is too low, by up to about half where that atom is much the lighter. The layer is held still too, so the stretch of a heavy atom's bond to one of its light atoms can be several times too low. The layer's copies are spectators, and whatever the equation names is added to them. Every structure has that same count, which stay whole on the slab but are arranged anew, and its energy is taken against the layer alone, as its own search arranged it, which needn't be the lowest way. What is added can squeeze the spectators into the rest of a small cell, which can cost more than on a wide face at this coverage. Only a metal atom that is added, bare or in a complex, may bond to spectators, and not if one of its ligands is their like. Any other bond to one counts as another species, and so as another step. Whether such a layer would form, or last at a process's temperature, isn't tested here.", "the_layer_alone_in_rev-vdW-DF2": {"copies_by_their_bonds": {"N to 3 Ru": 12}}, "known_errors": ["Against 9 binding energies of H, O and small molecules on Ru, Rh and Ir, derived from measurements, the mean absolute error was 0.33 eV (29% of the mean size) in rev-vdW-DF2, 0.49 (43%) in r²SCAN+rVV10, 0.33 (29%) in optB88-vdW and 0.29 (25%) in RPBE. In rev-vdW-DF2, all of them were too strong. RPBE's error is mostly that of NH₃ and two alkanes, which it binds too weakly or not at all. In rev-vdW-DF2, 7 differences between them of over 0.2 eV (0.61 on average) were 25% off, and 100% had the right sign. So rev-vdW-DF2 missed our pass mark (0.2 eV and 25%, with differences under 50% off and 85% right in sign). Trends between faces are barely tested. No measured case had a halogen, a precursor or a large ligand, or was on Mo or a compound.", "In all 26 whole reactions that were checked against tabulated enthalpies (of metal halides, carbonyls and RuO₄), all four methods put the way from the gaseous precursor to the film too far uphill, by a mean 1.6 to 1.9 eV a molecule (47% to 57% of the mean size). Their spread doesn't show this error, and how it's shared among the steps is unknown.", "That check is of clean faces. Among spectators only two values were checked, water's binding among O on Ru and CO's barrier to burning among O on Rh (with 0.44 of a layer, against the measured 0.5), and the mean absolute error was 0.18 eV (20% of the mean size) in rev-vdW-DF2, 0.33 (37%) in r²SCAN+rVV10, 0.18 (21%) in optB88-vdW and 0.27 (30%) in RPBE. These are too few for a pass.", "A lower arrangement may exist. A fragment that is no step's reactant has seldom had such a start.", "Of 161 random states and tops on covered faces, a search twice as long from another seed found one lower by over 0.1 eV for 29 (18%), by 1.12 eV at most, and only a higher one for 25. It found one for 1 of the 2 that had none.", "In 14 random cases with no spin in the narrower cells, VASP's r²SCAN+rVV10 gave the saddles' heights over their two ends within 0.008 eV of this program's on average (1.0% of their mean size), and 0.04 eV at worst."], "search": "The learned potential PET-MAD relaxed 56 starts, and then 32 changes to the lowest. The starts brought the free molecule down onto the layer or into a hole in it, or took its poses from the clean face, so a lower form may lie behind a barrier. Another learned potential relaxed the lowest again. DFT relaxed 5 of the proposed structures.", "reaction": "Ru(C6H6)(tmm)(g) → Ru(C6H6)(tmm)*", "its_energy_eV": {"covered": {"rev-vdW-DF2": -0.89, "r²SCAN+rVV10": -1.32, "optB88-vdW": -0.8, "RPBE": 1.36, "range": "2.68 eV, 245% of their mean size (0.52 eV without RPBE)", "signs": "differ, but only by RPBE's"}, "clean": {"rev-vdW-DF2": -1.74, "r²SCAN+rVV10": -2.09, "optB88-vdW": -1.64, "RPBE": 0.19}}, "rise_from_the_clean_face_eV": {"rev-vdW-DF2": 0.85, "r²SCAN+rVV10": 0.77, "optB88-vdW": 0.85, "RPBE": 1.18, "range": "0.41 eV, 45% of their mean size (0.08 eV without RPBE)", "signs": "agree"}, "in_rev-vdW-DF2": {"bonded": "C to 1 Ru (×6)", "bonded_on_the_clean_face": "C to 1 Ru (×3)", "bonds_to_the_slab_Å": {"C12–Ru(s)": [2.32], "C14–Ru(s)": [2.44], "C16–Ru(s)": [2.29], "C18–Ru(s)": [2.46], "C20–Ru(s)": [2.29], "C22–Ru(s)": [2.48]}, "own_bonds_Å": {"Ru1–C2": 2.17, "Ru1–C5": 2.02, "C2–C5": 1.44, "Ru1–C6": 2.17, "C5–C6": 1.44, "Ru1–C9": 2.17, "C5–C9": 1.44, "Ru1–C12": 2.29, "Ru1–C14": 2.28, "C12–C14": 1.46, "Ru1–C16": 2.29, "C14–C16": 1.45, "Ru1–C18": 2.29, "C16–C18": 1.46, "Ru1–C20": 2.3, "C18–C20": 1.45, "Ru1–C22": 2.27, "C12–C22": 1.45, "C20–C22": 1.46}, "bader_charge_e": -0.33, "bader_charges_e": {"Ru1": 0.66, "C2": -0.14, "C5": -0.07, "C6": -0.14, "C9": -0.14, "C12": -0.16, "C14": -0.15, "C16": -0.16, "C18": -0.15, "C20": -0.15, "C22": -0.14}, "work_function_eV": {"the_layer_alone": 3.21, "with_it": 3.36}, "wavenumbers_cm-1": "42 46 65 71 96 102 110 177 184 219 234 291 360 362 386 401 405 435 438 453 556 558 727 742 749 751 758 764 769 821 824 843 861 864 876 891 919 926 933 945 964 1008 1008 1076 1078 1108 1278 1309 1327 1327 1352 1353 1380 1386 1441 1441 1450 3019 3020 3025 3070 3082 3100 3102 3102 3106 3114 3117 3130", "to_the_nearest_spectators_Å": ["H21–N(l) 2.42", "H17–N(l) 2.69", "H21–N(l) 2.79"], "structure_Å": "Ru1 0.00 0.00 3.91; C2 -1.21 0.64 5.59; H3 -2.14 0.09 5.72; H4 -1.28 1.72 5.72; C5 0.03 -0.01 5.93; C6 1.20 0.74 5.55; H7 1.20 1.82 5.67; H8 2.18 0.26 5.65; C9 0.08 -1.40 5.56; H10 1.03 -1.94 5.66; H11 -0.81 -2.01 5.69; C12 0.47 1.38 2.14; H13 0.84 2.37 2.41; C14 1.40 0.26 2.13; H15 2.45 0.45 2.36; C16 0.92 -1.11 2.13; H17 1.59 -1.92 2.39; C18 -0.52 -1.36 2.14; H19 -0.87 -2.36 2.37; C20 -1.46 -0.26 2.15; H21 -2.49 -0.44 2.43; C22 -0.95 1.12 2.18; H23 -1.65 1.92 2.41; Ru(s) -0.10 1.60 -0.10; Ru(s) 1.25 -0.72 -0.10; Ru(s) -1.40 -0.77 -0.08; N(l) -4.15 0.90 1.28; N(l) 3.95 -2.30 1.16; N(l) -4.21 -2.24 1.17"}, "run_times": ["a search for a fragment's layers with the learned potential PET-MAD (162 atoms): 2,599 s on 16 vCPUs (AMD EPYC).", "anneals by molecular dynamics, and relaxations with a learned potential, and not DFT (124 atoms): 93 s on one shared H100.", "relaxations with a learned potential, and not DFT, 2 runs (124 to 147 atoms): 1 to 2 s each on one shared H100.", "rev-vdW-DF2 relaxation of a slab in our DFT code, 9 runs (124 to 147 atoms): 105 to 1,186 s each on 16 vCPUs (AMD EPYC, Intel Xeon).", "rev-vdW-DF2 single point on a slab in our DFT code, with a search for lower electronic states, 5 runs (124 to 147 atoms): 66 to 1,636 s each on 16 vCPUs (AMD EPYC, Intel Xeon).", "a search for a fragment's poses with the learned potential PET-MAD (123 atoms): 1,322 s on 16 vCPUs (AMD EPYC).", "a search for a fragment's poses among spectators with the learned potential PET-MAD (147 atoms): 355 s on 16 vCPUs (AMD EPYC).", "r²SCAN+rVV10 single point on a slab in our DFT code, with a search for lower electronic states, 2 runs (124 to 147 atoms): 358 to 807 s each on 16 vCPUs (AMD EPYC).", "optB88-vdW single point on a slab in our DFT code, with a search for lower electronic states, 2 runs (124 to 147 atoms): 111 to 167 s each on 16 vCPUs (AMD EPYC).", "RPBE single point on a slab in our DFT code, with a search for lower electronic states, 2 runs (124 to 147 atoms): 78 to 116 s each on 16 vCPUs (AMD EPYC).", "rev-vdW-DF2 force constants of an adsorbate by finite differences in our DFT code, 4 runs (147 atoms): 1,601 to 5,502 s each on 16 vCPUs (AMD EPYC, Intel Xeon)."]}